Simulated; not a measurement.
{"formula": "NiCO3", "space_group": "R-3c", "property": "relaxed structure and ground state", "method": {"name": "vdW-DF3-opt2", "program": "VASP 6.6.1", "in_general": "The crystal is relaxed with density functional theory in VASP, a plane-wave PAW code, using vdW-DF3-opt2, a nonlocal van der Waals functional, with spin. DFT starts from a learned potential's guess (PET-MAD or PET-OMat) where that lies near the starting structure, and from the starting structure too where the guess goes far. A few collinear magnetic orders are tried wherever a moment survives, and the relaxation keeps the starting symmetry unless such an order lowers it. All this is at 0 K, for perfectly ordered crystals, without zero-point energy, spin–orbit coupling or a Hubbard U. VASP gives the energies, forces and stresses, and our own optimiser moves the atoms and the cell, with the stress corrected for the finite cutoff.", "caveats": ["This functional's exchange is a GGA's, which makes a magnetic insulator's gap far too narrow, or closes it. In our test rev-vdW-DF2 gave NiCl₂ 1.0 eV, where HSE06 gave 4.2."]}, "notes": ["This functional's exchange is a GGA's, which makes a magnetic insulator's gap far too narrow, or closes it. In our test rev-vdW-DF2 gave NiCl₂ 1.0 eV, where HSE06 gave 4.2."], "values": {"volume_Å3_per_atom": 8.91, "density_g_per_cm3": 4.43, "formation_energy_eV_per_atom": -1.24, "band_gap_eV": 1.53, "least_direct_gap_eV": 1.57, "magnetic_order": "antiferromagnetic", "net_spin_moment_μB_per_formula_unit": 0.0, "largest_atomic_spin_moment_μB": 1.52}, "structure": {"cell": {"a": 4.603, "c": 14.561}, "sites": [["Ni", "6b", 0, 0, 0], ["C", "6a", 0, 0, 0.25], ["O", "18e", 0.281, 0, 0.25]], "relaxed_in": "vdW-DF3-opt2", "starting_structure": "a measured one from the Crystallography Open Database", "before_relaxation": {"space_group": "R-3c", "cell": {"a": 4.612, "c": 14.735}, "sites": [["Ni", "6b", 0, 0, 0], ["C", "6a", 0, 0, 0.25], ["O", "18e", 0.2799, 0, 0.25]]}}, "measured": ["Measured at an unlisted temperature: a = 4.612 Å and c = 14.735 Å (Pertlik, Acta Crystallographica C, 1986; COD 9007712). The relaxed volume is 1.6% smaller. In the measured cell, the relaxed fractional coordinates put every atom within 0.01 Å of its measured place."], "notes_on_the_results": {"notes": ["Relaxed NiCO₃: space group R-3c, 10 atoms in the primitive cell, 8.91 Å³ per atom, 4.43 g/cm³", "Neighbours: Ni has 6 O at 2.06 Å [NiO₆ octahedron]. C has 3 O at 1.29 Å. O has 1 C at 1.29 Å and 2 Ni at 2.06 Å. The shortest Ni–Ni distance is 3.60 Å.", "Formation energy: −1.240 eV per atom, from ferromagnetic fcc Ni (space group Fm-3m), graphite (space group P6_3/mmc) and O₂ molecules.", "Magnetism: antiferromagnetic, with no net moment. Spins are opposed in all of the Ni–Ni pairs at 3.60 Å and in none at 4.60 Å. The spins form alternating (001) layers, 2.4 Å apart. The moments within atomic spheres, whose radii are about 0.4 of each atom's shortest bond and so grow with it, are Ni ±1.52 μB.", "This is the lowest state found from seven collinear starts. On the structure relaxed from parallel spins, rougher runs with fewer k-points give the states these energies in meV per Ni, by the share of Ni–Ni pairs that are opposed: this order (all at 3.60 Å and none at 4.60 Å), −32; 2/3 at 3.60 Å and 2/3 at 4.60 Å, −19.5; half at 3.60 Å and none at 4.60 Å, −15.9; half at 3.60 Å and 2/3 at 4.60 Å, −12.1; parallel, 0. With each relaxed and with the full k-points, this state lies 32 meV per Ni below parallel spins. The list leaves out further states, from −5.1 up.", "Band gap (vdW-DF3-opt2): 1.53 eV, indirect, from a point near k = (0.22, 0.16, 1) to a point near k = (0.07, 0.33, 0.33). The least direct gap is 1.57 eV, at a point near k = (0.27, 0.13, 0.66). Here k is in the reciprocal axes of the conventional cell."]}, "run_times": {"this_calculation": ["VASP, vdW-DF3-opt2 single point, 6 runs (10 atoms): from 25 s (4×4×4 k-mesh, light settings) to 96 s (245 k-points, spin-polarised) on 16 vCPUs, summing to 5.5 min.", "VASP, vdW-DF3-opt2 single point, 4 runs (20 atoms, 32 k-points, spin-polarised, light settings): 70 s to 1.7 min each on 32 vCPUs, summing to 5.7 min.", "The learned potential PET-OMat, finite-difference Hessian to precondition DFT's relaxation, 2 runs (10 atoms): 11 s each on 4 vCPUs (AMD EPYC).", "VASP, vdW-DF3-opt2 relaxation, 2 runs (10 atoms, spin-polarised): 2.4 min (4×4×4 k-mesh, 3 steps) and 2.8 min (100 k-points, 4 steps) on 16 vCPUs (Intel Xeon).", "VASP, vdW-DF3-opt2 single point with band energies (10 atoms, 245 k-points, bands at 334 k-points, spin-polarised): 5.3 min on 16 vCPUs (AMD EPYC).", "Together these used 7.3 vCPU-hours."]}}